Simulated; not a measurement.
{"formula": "ZnO", "space_group": "P6_3mc", "property": "point defect", "of": {"defect": "C on O's site"}, "method": {"name": "HSE06 supercell at one k-point, with the atoms relaxed from where r²SCAN left them after a search in PBEsol, and corrected for its size, with r²SCAN's changes of energy in a larger supercell of 140 atoms", "program": "VASP 6.6.1, with our DFT code for the band gap and the permittivities, and pydefect 0.10.1 for the correction", "known_error": "Only two deep acceptors' levels were checked, which were 0.06 and 0.13 eV deeper than measured; those tests had no larger supercell and no relaxation in the hybrid."}, "notes": ["Charges from +4 to −2 were calculated, in a supercell of 72 atoms whose images lie 9.7 Å apart. There, at one mean-value k-point, away from Γ, VASP relaxed 31 defect structures with PBEsol, and then, with r²SCAN, the best at each charge that the defect held. A relaxation stops, often at its first step in the second functional, once it is predicted to gain under 4 meV more in the first or 8 meV in the second, and that gain is counted. One that runs out of steps may have up to 50 meV left. The size correction (after Kumagai and Oba) uses a static permittivity of 8.8 to 9.7 by axis.", "The remaining notes are on the crystal's structure and ground state.", "The gap of an oxide of Zn, Cd, In or tetravalent Sn in r²SCAN is often half the real one."], "caution": "Some of these results are doubtful; see the notes after them.", "values": {"host_band_gap_eV": 2.53, "stable_charges": null, "transition_levels": [{"charges": "+4/+3", "above_valence_band_eV": 0.59, "below_conduction_band_eV": 1.94}, {"charges": "+3/0", "above_valence_band_eV": null, "below_conduction_band_eV": null}, {"charges": "0/-1", "above_valence_band_eV": 2.19, "below_conduction_band_eV": 0.34}]}, "structure": {"cell": {"a": 3.235, "c": 5.212}, "sites": [["Zn", "2b", "1/3", "2/3", 0], ["O", "2b", "1/3", "2/3", 0.3795]], "relaxed_in": "r²SCAN", "starting_structure": "a measured one from the Crystallography Open Database"}, "ground_state": {"method": "r²SCAN", "program": "our DFT code", "energy_above_hull_meV_per_atom": 0, "magnetic_order": "none"}, "notes_on_the_results": {"notes": ["VASP then relaxed the perfect cell and seven of the defect's structures in HSE06, on the same lattice. The perfect cell's atoms hardly moved. The valence-band top is the perfect cell's highest level, moved by r²SCAN's step from its k-point to the true top, and the gap of 2.5 eV is HSE06's by our DFT code.", "The study in r²SCAN has these doubts. The closed shell at a charge of +2 came out unstable beside a stable open one, from whose structure it wasn't started. So a lower form or spin of it may have been missed, and its energy and levels aren't settled. That charge may be the lowest in mid-gap, so the energy there isn't settled. The hybrid started only from its structures, so a level beside a charge of +2 isn't settled here either.", "With r²SCAN, VASP also relaxed the states that are stable or nearly so in a larger supercell, of 140 atoms whose images lie 12.4 Å apart, and corrected them likewise. That changed their energies by +0.11 eV at +4, +0.07 eV at +3, +0.12 eV at +2, +0.01 eV at +1, +0.03 eV at 0 and 0.00 eV at −1. HSE06 wasn't run in that cell, and its energies at those charges are given the same changes.", "As the Fermi level rises through the gap, the defect's charge seems to go from +4 to +3, then 0, then −1. (+4/+3) lies 0.59 eV above the valence-band top and 1.94 eV below the conduction-band bottom. (+3/0) isn't settled, and came out 1.34 eV above the valence-band top and 1.19 eV below the conduction-band bottom. It takes more than one electron at once, but there the charge +2 lies 0.07 eV higher and +1 lies 0.06 eV higher, so near that a negative U isn't shown. (0/−1) lies 2.19 eV above the valence-band top and 0.34 eV below the conduction-band bottom.", "Counting from the valence-band top, the study from r²SCAN's energies, in the same gap, has (+4/+3) at 0.44 eV; (+3/+1) at 1.13 eV; (+1/0) at 1.35 eV; (0/−1) at 2.21 eV. Not all of that study's levels are settled.", "At a charge of −1, with one unpaired electron and 45% of the atoms' spin on one C, it has 4 Zn at 1.94 to 1.97 Å, where O had 4 Zn at 1.97 Å. At a charge of 0, with two unpaired electrons and 49% of the atoms' spin on one C, it has 4 Zn at 1.98 to 2.05 Å, where O had 4 Zn at 1.97 Å. At a charge of +3, with one unpaired electron and 59% of the atoms' spin on one C and one O, it has 1 O at 1.22 Å and 1 Zn at 2.03 Å, where O had 4 Zn at 1.97 Å, and lies 1.4 Å off the site, and one Zn atom has moved 1.0 Å off its site. At a charge of +4, it has 1 O at 1.15 Å, where O had 4 Zn at 1.97 Å, and lies 1.9 Å off the site, and one Zn atom has moved 1.1 Å off its site.", "The defect's own relaxation in HSE06 gained 0.25 eV at +4, 0.03 eV at +3, 0.02 eV at +2, 0.07 eV at +1, 0.01 eV at 0, 0.01 eV at −1 and 0.02 eV at −2.", "The following capture's numbers are only for information, and aren't settled, since one of its two states isn't counted as stable. At a charge of 0 the defect can capture a hole from the valence-band top, which frees 1.28 eV. The atoms then move, by 2.9 amu^½ Å in mass-weighted distance, and give 0.70 eV to phonons, so the emission peaks at 0.58 eV. Of that relaxation, 0.25 eV is the correction for the cell's size, mostly for the ions' polarisation beyond it. The motion and its forces are only those within the cell. By the forces that set off that motion, the phonons' mean energy is 44 meV, and so the Huang–Rhys factor is 16. That makes the band 0.41 eV wide at half its height in the cold, and 0.50 eV at 300 K. The two states' parabolas cross 0.12 eV up, which is the classical barrier to capture without light. Any error in HSE06's gap passes into these energies. This capture is at the level (+1/0), 1.28 eV above the valence-band top and 1.25 eV below the conduction-band bottom. That isn't among the levels above, since the state at a charge of +1 misses being stable by 0.06 eV where it comes nearest. In that state, with three unpaired electrons and 53% of the atoms' spin on one C, it has 4 Zn at 2.11 Å, where O had 4 Zn at 1.97 Å.", "No charge more positive than +4 was calculated, though it may reach one, so a level may be missing. Each charge's spin was chosen in PBEsol, at a k-point that splits degenerate levels, so a higher one may be the true one. Only the nearest neighbours are listed, so longer bonds may be left out.", "HSE06 often makes so wide a gap too narrow, by a few tenths of an eV or, in the widest, by over 2 eV, so levels may lie further from one edge or both than is given, and one just inside the true gap may be missed."]}, "run_times": {"this_property": ["Our DFT code, r²SCAN single point (4 atoms, 245 k-points): 4 s on 4 vCPUs (Intel Xeon Platinum 8488C).", "Our DFT code, HSE06 single point with band energies (4 atoms, 405 k-points, bands at 1 k-point): 16 s on 16 vCPUs (AMD EPYC).", "Our DFT code, r²SCAN single point with band energies (4 atoms, 486 k-points, bands at 4 k-points): 6 s on 4 vCPUs (Intel Xeon Platinum 8488C).", "Our DFT code, r²SCAN DFPT Γ-point phonons, permittivity and Born charges with their ground state (4 atoms, 600 k-points, 600-point k-mesh for the density and further k-points of its own for the field's response): 44 s on 4 vCPUs (Intel Xeon).", "pydefect, finite-size charge corrections, 43 runs: 2 to 3 s each on 4 vCPUs, summing to 96 s.", "Its runs, timed or not, include those on the perfect crystal, and the semilocal search for the defect's structures."]}}